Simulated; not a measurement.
{"formula": "Ca2NiWO6", "space_group": "P2_1/c", "property": "magnetic ground state among collinear orders", "method": {"name": "r²SCAN+U (U = 2.4 eV on Ni and 3 eV on W)", "program": "dft", "known_error": "On oxides and halides with a U in our tests, it told rightly whether a magnet has a net moment or is an antiferromagnet in 158 of 184, missed measured ordered moments by 0.3 μB on average, and gave an order to 10 of 11 that really have none."}, "notes": ["The moments are spins alone, and a site's is that within a sphere whose radius is about 0.4 of its atom's shortest bond.", "A label such as O2 counts that element's sites, in the structure's order.", "The values with spin–orbit coupling rest on a further run, with no atom moved and the spins started along c. All the others leave it out.", "In our tests on oxides of divalent Mn or Ni, the gap in r²SCAN with a U was mostly too narrow, by up to 1.8 eV."], "caution": "Some of these results are doubtful; see the notes after them.", "structure": {"cell": {"a": 5.388, "b": 5.553, "c": 9.351, "beta": 124.8}, "sites": [["Ca", "4e", 0.2348, 0.0535, 0.7476], ["Ni", "2a", 0, 0, 0], ["W", "2d", 0.5, 0, 0.5], ["O", "4e", 0.1682, 0.1942, 0.4559], ["O", "4e", 0.2598, 0.7156, 0.4504], ["O", "4e", 0.3498, 0.0279, 0.2591]], "relaxed_in": "r²SCAN+U (U = 2.4 eV on Ni and 3 eV on W)", "starting_structure": "a measured one from the Crystallography Open Database"}, "values": {"magnetic_order": "antiferromagnetic", "kind_of_order_is_decided_in_this_method": true, "net_moment_μB_per_formula_unit": 0.0, "site_moments_μB": {"Ni": [1.71, -1.71], "O2": [0.03, -0.03]}, "with_spin_orbit": {"sizes_of_spin_moments_μB": {"Ni": 1.7}}, "without_it_on_the_same_k_points": {"sizes_of_spin_moments_μB": {"Ni": 1.71}}, "list_of_orders": [{"order": "the ground state's order (spins opposed in all of the Ni–Ni pairs at 5.39 Å, all at 5.44 Å, none at 5.46 Å and none at 5.55 Å)", "energy_meV_per_magnetic_atom": -10.3}, {"order": "spins opposed in all of the Ni–Ni pairs at 5.39 Å, none at 5.44 Å, all at 5.46 Å and none at 5.55 Å", "energy_meV_per_magnetic_atom": -10.1}, {"order": "spins opposed in all of the Ni–Ni pairs at 5.39 Å, half at 5.44 Å, half at 5.46 Å and none at 5.55 Å", "energy_meV_per_magnetic_atom": -7.3}, {"order": "spins opposed in none of the Ni–Ni pairs at 5.39 Å, half at 5.44 Å, half at 5.46 Å and all at 5.55 Å", "energy_meV_per_magnetic_atom": -6.7}, {"order": "parallel spins", "energy_meV_per_magnetic_atom": 0}]}, "measured": ["The measured magnetic order is antiferromagnetic, by magnetic susceptibility, on a polycrystal, at low temperature (Lopez et al., Physica B: Condensed Matter, 2007).", "The measured ordered moment of its Ni atoms is 1.94 μB, at 10 K, by neutron diffraction, on a powder (Eriksson et al., Ferroelectrics, 2006).", "A real order can be non-collinear, or repeat over a longer distance than any of the few arrangements that are calculated.", "An ordered moment that is measured by neutrons includes the orbital part, and in an antiferromagnet is lowered by zero-point fluctuations of the spins, while a calculated one is the spin within a sphere."], "ground_state": {"method": "r²SCAN+U", "program": "dft", "energy_above_hull_meV_per_atom": 0}, "notes_on_the_results": {"notes": ["By their coarse meshes of k-points, the list's energies can be several meV off.", "Spins are opposed in all of the Ni–Ni pairs at 5.39 Å and in all at 5.44 Å. The spins form alternating (1 0 −2) layers, 4.4 Å apart.", "This is the lowest state found from nine collinear starts. The list's distances and energies, per Ni, are from rougher runs with fewer k-points, on the structure relaxed from parallel spins. With the full k-points, and relaxed only where that promised a gain, this state lies 10.2 meV per Ni below parallel spins. The list leaves out further states, from −3.7 up."]}}